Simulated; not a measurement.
{"formula": "MnNi6Pt5", "space_group": "Cmmm", "property": "Bader charges", "method": {"name": "r²SCAN, with Bader's analysis of the density", "program": "our DFT code", "known_error": "In our tests on over 100 crystals, our DFT code's and VASP's mean charges of an element differed by 0.01 e in the median, and by about 0.3 e at most, in perchlorates, where our DFT code's match a calculation with all the electrons."}, "notes": ["Sites are numbered by element in the order of the structure's list, and are given only where an element's atoms differ by 0.05 e or more.", "A Bader charge is not an oxidation state: in a salt it's usually smaller, and in an alloy it also counts how the atoms share the space.", "Our own script averages the atoms' charges, and gives any maximum of the density on a bond between two like atoms of a non-metal or metalloid to those atoms.", "Electrons between the atoms, as in an electride, count as an atom's unless the density has a maximum there.", "The values leave out spin–orbit coupling.", "The remaining notes are on the crystal's structure and ground state.", "r²SCAN can give a metal moments that are too large, or that the real one lacks, and can choose the wrong order."], "structure": {"cell": {"a": 3.776, "b": 11.347, "c": 7.278}, "sites": [["Mn", "2a", 0, 0, 0], ["Ni", "4l", 0, 0.5, 0.251], ["Ni", "8n", 0, 0.1662, 0.2487], ["Pt", "2d", 0, 0, 0.5], ["Pt", "4i", 0, 0.3379, 0], ["Pt", "4j", 0, 0.334, 0.5]], "relaxed_in": "r²SCAN", "starting_structure": "a calculated one from the Alexandria database"}, "values": {"mean_charges_e": {"Mn": 0.88, "Ni": 0.3, "Pt": -0.54}, "charges_of_unlike_sites_e": {"Pt1": -0.41, "Pt2": -0.71, "Pt3": -0.43}, "mean_basin_volumes_Å3": {"Mn": 10.0, "Ni": 10.4, "Pt": 16.7}}, "ground_state": {"method": "r²SCAN", "program": "our DFT code", "energy_above_hull_meV_per_atom": 45, "magnetic_order": "ferromagnetic"}, "run_times": {"this_property": ["Our DFT code, r²SCAN single point with Bader charges (12 atoms, 540 k-points, spin-polarised): 43 s on 16 vCPUs (AMD EPYC)."]}}